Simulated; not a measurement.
{"title": "The residual resistivity of HfSi (FeB type) with vacancies on sites of Hf, 6.2 for each 100 of all its sites, which is 12% of its Hf sites", "composition, at.%": {"Hf": 46.7, "Si": 53.3}, "the perfect crystal": "HfSi (FeB type), Pnma (62)", "series": ["The residual resistivity of HfSi (FeB type) with vacancies on sites of Hf", "The residual resistivity of HfSi (FeB type) with defects, about 6 for each 100 of all the crystal's sites", "The residual resistivity of silicides with vacancies on sites of the other element, about 6 for each 100 of all the crystal's sites"], "method": "The Kubo–Greenwood formula, summed by our own script on the levels and velocities of plane-wave PAW DFT in VASP 6.6.1, in r²SCAN, PBEsol and LDA, all on structures that PBEsol relaxed at 400 eV on 2×2×2 k-points. Each method has one self-consistent run on each cell, on 8 other inequivalent k-points, at 400 eV, with a Gaussian smearing of 0.1 eV and the PBE PAW datasets Si and Hf_pv. The runs have no spin, and no moments were tried. A periodic cell conducts perfectly by itself, so each one's conductivity, as a mean over directions, was summed with an added scattering rate η of 0.1 to 0.5 eV (a Lorentzian's half width), and fitted to 1/(ρ + aη) + cη. The result is the cells' mean ρ, and the extrapolation is our own. The atoms are at rest, so it leaves out phonons, as well as grain boundaries, surfaces, spin–orbit coupling and localisation beyond the cell.", "structures found by": "Three supercells of different shapes each had 96 Hf and 96 Si sites. In each, 12 random Hf atoms were taken out. Each cell was shaken and relaxed on the learned potential PET-MAD, and PBEsol then relaxed its atoms and its cell. The disorder is frozen in, and wasn't annealed. We didn't calculate whether the crystal would hold so much, or would hold it in this form, so a real film may instead have other defects, clusters or a second phase.", "our tests": "We compared about 680 of our results with about 3 defects for each 100 sites, in PBEsol, with the dilute limit by another method and program, which they needn't match exactly. In hosts with ample carriers, about 530 defects with no spin gave a median of 0.99 times that limit, with four fifths between 0.78 and 1.22 times, and all between 0.3 and 2.5. Another 70 weak scatterers, whose limit is under 5 µΩ·cm, gave 0.8 to 2.3 times, and 34 that were run with spin 0.2 to 1.9. In semimetals and other hosts with few carriers, 46 gave 0.1 to 3.3 times. That leaves out the cases that we call unresolved and ten whose guests lay in another place, and no larger amount was compared. The functionals share these errors, so their spread is no bound on them.", "lab check": "This method narrowly passed its lab check on crystals. r²SCAN (or PBEsol, for three with moments) was off by a factor of 1.32 on average, where our limit for passing is 1.35, against the measured residual resistivities of 21 crystals with 2 to 26% of vacancies or solutes. It gave 0.6 to 1.3 times the measured value, but 3.5 times for one nitride whose perfect crystal is unstable. It put in the right order all ten pairs that differ only in amount, and whose measured values differ by over 20%. None had interstitials or exchanged atoms, and none was of NiAl, TiN, Ru, Mo, Rh or Ir.", "doubts": ["Spin–orbit coupling, which these values lack, raised the resistivity of a lone defect of their sort by 44% in our other runs."], "results": {"r²SCAN": {"the residual resistivity, in µΩ·cm": 184, "the same from each cell alone, µΩ·cm": [166, 187, 198], "the same from η of 0.2 to 0.6 eV, µΩ·cm": 186, "the same for the perfect crystal, which should give zero, µΩ·cm": 16.7, "states at the Fermi level, per eV and atom": 0.37, "the perfect crystal's states there": 0.18}, "PBEsol": {"the residual resistivity, in µΩ·cm": 181, "the same from each cell alone, µΩ·cm": [164, 183, 196], "the same from η of 0.2 to 0.6 eV, µΩ·cm": 183, "the same for the perfect crystal, which should give zero, µΩ·cm": 17.6, "states at the Fermi level, per eV and atom": 0.4, "the perfect crystal's states there": 0.21}, "LDA": {"the residual resistivity, in µΩ·cm": 182, "the same from each cell alone, µΩ·cm": [166, 184, 196], "the same from η of 0.2 to 0.6 eV, µΩ·cm": 184, "the same for the perfect crystal, which should give zero, µΩ·cm": 18.0, "states at the Fermi level, per eV and atom": 0.41, "the perfect crystal's states there": 0.21}}, "the methods' range, as % of their mean": 2, "the resistivity over the number of defects for each 100 of all the sites, µΩ·cm": {"r²SCAN": 29, "PBEsol": 29, "LDA": 29}, "each element's rough share of the states at the Fermi level within the atoms' spheres, in r²SCAN, %": {"Hf": 86, "Si": 14}, "the relaxed cells, in PBEsol": {"density, g/cm³": 9.27, "the perfect crystal's density, g/cm³": 10.3, "swelling over the perfect crystal with as many sites, % by volume (unsure by 0.5 points or more)": -1.1, "the largest principal strain of any cell against the perfect crystal, at equal volumes, % (unsure by up to 2 points)": 1.8, "rms move of the atoms from their sites, Å": 0.08, "shortest and typical distance from an atom of the first element to the nearest of the second, Å": {"Hf–Hf": [3.21, 3.29], "Hf–Si": [2.62, 2.67], "Si–Si": [2.34, 2.41]}}, "the first cell": {"vectors, Å": [[-13.845, -0.001, 0.031], [-0.001, -14.672, 0.003], [-0.035, -0.003, 15.597]], "atoms, Å": [["Si", -3.07, -10.15, 4.51], ["Si", -3.76, -8.27, 0.74], ["Si", -0.18, -8.14, 1.85], ["Si", -6.62, -10.08, 3.33], ["Si", -3.28, -10.02, 9.65], ["Si", -3.79, -8.26, 5.93], ["Si", -0.22, -8.19, 7.07], ["Si", -6.54, -10.01, 8.53], ["Si", -3.18, -10.08, 14.82], ["Si", -3.76, -8.3, 11.16], ["Si", -0.31, -8.31, 12.27], ["Si", -6.7, -10.09, 13.67], ["Si", -3.09, -6.36, 4.53], ["Si", -3.76, -4.59, 0.75], ["Si", -0.21, -4.69, 1.82], ["Si", -6.62, -6.43, 3.34], ["Si", -3.29, -6.49, 9.69], ["Si", -3.77, -4.61, 5.99], ["Si", -0.27, -4.66, 6.96], ["Si", -6.59, -6.46, 8.65], ["Si", -3.21, -6.43, 14.87], ["Si", -3.85, -4.67, 11.1], ["Si", -0.37, -4.61, 12.2], ["Si", -6.65, -6.4, 13.7], ["Si", -3.09, -2.83, 4.51], ["Si", -3.75, -0.91, 0.75], ["Si", -0.27, -0.92, 1.93], ["Si", -6.62, -2.75, 3.36], ["Si", -3.08, -2.81, 9.74], ["Si", -3.76, -0.92, 5.91], ["Si", -0.29, -0.92, 7.11], ["Si", -6.76, -2.84, 8.65], ["Si", -3.2, -2.75, 14.88], ["Si", -3.85, -0.87, 11.11], ["Si", -0.33, -0.95, 12.27], ["Si", -6.7, -2.77, 13.7], ["Si", -3.08, -13.68, 4.52], ["Si", -3.75, -11.9, 0.75], ["Si", -0.32, -11.91, 1.88], ["Si", -6.63, -13.76, 3.35], ["Si", -3.25, -13.74, 9.7], ["Si", -3.75, -11.91, 5.97], ["Si", -0.29, -11.9, 7.06], ["Si", -6.62, -13.75, 8.62], ["Si", -3.19, -13.75, 14.86], ["Si", -3.71, -11.87, 11.14], ["Si", -0.31, -11.83, 12.26], ["Si", -6.66, -13.77, 13.73], ["Si", -10.11, -10.06, 4.51], ["Si", -10.77, -8.18, 0.73], ["Si", -7.21, -8.25, 1.88], ["Si", -13.64, -10.12, 3.4], ["Si", -10.29, -10.17, 9.57], ["Si", -10.79, -8.17, 5.93], ["Si", -7.17, -8.22, 7.11], ["Si", -13.46, -10.14, 8.61], ["Si", -10.11, -10.06, 14.9], ["Si", -10.79, -8.34, 11.07], ["Si", -7.18, -8.17, 12.18], ["Si", -13.57, -10.06, 13.78], ["Si", -10.09, -6.42, 4.46], ["Si", -10.77, -4.66, 0.72], ["Si", -7.21, -4.58, 1.89], ["Si", -13.63, -6.35, 3.49], ["Si", -10.02, -6.38, 9.72], ["Si", -10.79, -4.67, 5.92], ["Si", -7.26, -4.62, 7.17], ["Si", -13.67, -6.34, 8.62], ["Si", -10.14, -6.43, 14.87], ["Si", -10.68, -4.6, 11.15], ["Si", -7.19, -4.66, 12.17], ["Si", -13.57, -6.43, 13.77], ["Si", -10.11, -2.77, 4.52], ["Si", -10.68, -0.91, 0.75], ["Si", -7.22, -0.92, 1.89], ["Si", -13.67, -2.88, 3.42], ["Si", -10.0, -2.84, 9.7], ["Si", -10.69, -0.91, 5.97], ["Si", -7.21, -0.92, 7.13], ["Si", -13.7, -2.87, 8.6], ["Si", -10.13, -2.78, 14.91], ["Si", -10.68, -0.93, 11.1], ["Si", -7.17, -0.85, 12.21], ["Si", -13.58, -2.79, 13.76], ["Si", -10.11, -13.74, 4.49], ["Si", -10.66, -11.91, 0.74], ["Si", -7.22, -11.91, 1.88], ["Si", -13.63, -13.67, 3.42], ["Si", -10.25, -13.66, 9.65], ["Si", -10.69, -11.91, 5.98], ["Si", -7.23, -11.91, 7.13], ["Si", -13.45, -13.66, 8.57], ["Si", -10.13, -13.76, 14.88], ["Si", -10.82, -11.85, 11.12], ["Si", -7.18, -12.01, 12.21], ["Si", -13.59, -13.74, 13.73], ["Hf", -2.23, -10.05, 1.97], ["Hf", -4.66, -8.26, 3.27], ["Hf", -1.26, -8.25, 4.57], ["Hf", -5.71, -10.09, 0.63], ["Hf", -2.25, -10.06, 7.18], ["Hf", -1.23, -8.28, 9.71], ["Hf", -5.72, -10.1, 5.84], ["Hf", -4.74, -8.25, 13.63], ["Hf", -1.25, -8.24, 14.96], ["Hf", -5.75, -10.11, 11.06], ["Hf", -2.26, -6.43, 1.97], ["Hf", -4.71, -4.59, 3.26], ["Hf", -5.7, -6.42, 0.66], ["Hf", -2.3, -6.46, 7.24], ["Hf", -4.71, -4.55, 8.45], ["Hf", -5.73, -6.4, 5.85], ["Hf", -2.28, -6.47, 12.38], ["Hf", -4.73, -4.58, 13.65], ["Hf", -1.28, -4.6, 14.94], ["Hf", -2.22, -2.76, 1.97], ["Hf", -4.68, -0.91, 3.28], ["Hf", -1.22, -0.92, 4.58], ["Hf", -5.71, -2.75, 0.64], ["Hf", -2.25, -2.77, 7.17], ["Hf", -4.7, -0.96, 8.44], ["Hf", -1.24, -0.88, 9.75], ["Hf", -5.73, -2.78, 5.89], ["Hf", -2.27, -2.76, 12.37], ["Hf", -4.72, -0.94, 13.64], ["Hf", -1.24, -0.92, 14.97], ["Hf", -5.68, -2.75, 11.07], ["Hf", -2.24, -13.75, 1.97], ["Hf", -4.71, -11.92, 3.26], ["Hf", -5.7, -13.75, 0.67], ["Hf", -2.24, -13.75, 7.21], ["Hf", -4.71, -11.91, 8.44], ["Hf", -1.29, -11.92, 9.76], ["Hf", -5.73, -13.75, 5.87], ["Hf", -2.23, -13.75, 12.37], ["Hf", -4.74, -11.92, 13.62], ["Hf", -1.24, -11.91, 14.95], ["Hf", -9.17, -10.07, 1.97], ["Hf", -11.64, -8.23, 3.27], ["Hf", -8.15, -8.25, 4.59], ["Hf", -12.61, -10.08, 0.7], ["Hf", -9.14, -10.04, 7.16], ["Hf", -11.65, -8.19, 8.44], ["Hf", -8.25, -8.31, 9.75], ["Hf", -12.63, -10.09, 5.87], ["Hf", -9.17, -10.1, 12.37], ["Hf", -11.62, -8.25, 13.62], ["Hf", -8.16, -8.23, 14.95], ["Hf", -9.13, -6.42, 1.97], ["Hf", -11.58, -4.59, 3.24], ["Hf", -8.13, -4.59, 4.58], ["Hf", -9.17, -6.44, 7.19], ["Hf", -11.64, -4.6, 8.45], ["Hf", -9.22, -6.44, 12.38], ["Hf", -11.63, -4.59, 13.65], ["Hf", -8.17, -4.6, 14.99], ["Hf", -12.63, -6.44, 11.07], ["Hf", -9.18, -2.77, 1.98], ["Hf", -11.64, -0.92, 3.27], ["Hf", -8.16, -0.91, 4.59], ["Hf", -12.62, -2.77, 0.7], ["Hf", -9.18, -2.76, 7.16], ["Hf", -11.66, -0.97, 8.47], ["Hf", -8.22, -0.88, 9.76], ["Hf", -12.62, -2.75, 5.89], ["Hf", -9.17, -2.78, 12.39], ["Hf", -11.63, -0.93, 13.64], ["Hf", -8.19, -0.92, 14.96], ["Hf", -12.64, -2.78, 11.07], ["Hf", -9.17, -13.75, 1.97], ["Hf", -11.58, -11.9, 3.24], ["Hf", -8.14, -11.91, 4.56], ["Hf", -12.63, -13.73, 0.67], ["Hf", -9.16, -13.76, 7.18], ["Hf", -8.2, -11.89, 9.75], ["Hf", -12.62, -13.74, 5.89], ["Hf", -9.22, -13.75, 12.36], ["Hf", -11.62, -11.91, 13.67], ["Hf", -8.18, -11.93, 14.96], ["Hf", -12.65, -13.78, 11.12]]}, "notes_on_the_results": {"doubts": ["The perfect crystal should give zero, but gives 17 µΩ·cm in r²SCAN, 18 µΩ·cm in PBEsol and 18 µΩ·cm in LDA, as the fit can take low transitions between a crystal's own bands for scattering. But these cells' spectrum in PBEsol is flat on average up to 0.3 eV, and each method's value is within 10% of what its lowest 0.05 eV gives with no fit, so the fit probably doesn't err so here."]}, "run_times": ["relaxations with the learned potential PET-MAD, and not DFT, 4 runs (180 to 192 atoms): 21 to 24 s each on 4 vCPUs (AMD EPYC).", "PBEsol relaxation, in VASP, 4 runs (180 to 192 atoms): 1,083 to 2,384 s each on 32 vCPUs (AMD EPYC, Intel Xeon).", "r²SCAN single point with optical matrix elements, in VASP, 6 runs (180 to 192 atoms): 1,324 to 2,964 s each on 32 vCPUs (AMD EPYC, Intel Xeon).", "PBEsol single point with optical matrix elements, in VASP, 6 runs (180 to 192 atoms): 999 to 1,626 s each on 32 vCPUs (AMD EPYC).", "LDA single point with optical matrix elements, in VASP, 6 runs (180 to 192 atoms): 951 to 2,501 s each on 32 vCPUs (AMD EPYC, Intel Xeon)."]}